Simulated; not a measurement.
{"formula": "Ti2NiRh5", "space_group": "Pbam", "property": "electric field gradients and quadrupole couplings", "method": {"name": "r²SCAN", "program": "our DFT code", "known_error": "In our tests on 74 crystals, 83 quadrupole couplings of various elements lay typically 10% from the measured ones, and within 25% four times in five, though small ones can be far off."}, "notes": ["The gradients are for atoms at rest. Vzz is the tensor's principal value of largest size. A coupling is the size of eQVzz/h, for the isotope's tabulated quadrupole moment Q (Stone, IAEA, INDC(NDS)-0833, 2021). A site's number counts its element's sites in the structure's order.", "The gradient at Ni is less sure than the known error says. In our repeats of gradients over 0.3 × 10²¹ V/m² that passed our other checks, our DFT code's and VASP's sizes differed by over a quarter at 17 of 48 sites of Ni and 12 of 44 of Ir, against 4% of all others."], "caution": "Some of these results are doubtful; see the notes after them.", "values": {"sites": {"Ti": {"Vzz_1e21_V_per_m2": -0.29, "asymmetry": 0.43, "Vzz_axis": "at 46° to its shortest bond (to Rh)", "isotope": "49Ti", "quadrupole_coupling_size_MHz": 1.74, "highest_NQR_line_MHz": 0.366}, "Ni": {"Vzz_1e21_V_per_m2": 0.59, "asymmetry": 0.84, "isotope": "61Ni", "quadrupole_coupling_size_MHz": 2.3, "highest_NQR_line_MHz": 1.28}, "Rh1": {"Vzz_1e21_V_per_m2": -4.05, "asymmetry": 0.43}, "Rh2": {"Vzz_1e21_V_per_m2": -4.22, "asymmetry": 0.31}, "Rh3": {"Vzz_1e21_V_per_m2": -3.88, "asymmetry": 0.03}}}, "structure": {"cell": {"a": 5.335, "b": 10.645, "c": 3.818}, "sites": [["Ti", "4g", 0.2383, 0.3738, 0], ["Ni", "2b", 0, 0, 0.5], ["Rh", "2d", 0, 0.5, 0.5], ["Rh", "4g", 0.2313, 0.1204, 0], ["Rh", "4h", 0.0177, 0.752, 0.5]], "relaxed_in": "r²SCAN", "starting_structure": "a calculated one from the Alexandria database"}, "ground_state": {"method": "r²SCAN", "program": "our DFT code", "energy_above_hull_meV_per_atom": 3, "magnetic_order": "none"}, "notes_on_the_results": {"notes": ["At Ti, a coarser mesh of k-points changes the gradient by 7%.", "At Ni, Rh1, Rh2 and Rh3, a coarser mesh of k-points may change the gradient by up to a quarter, or by 0.04 × 10²¹ V/m² where it is small.", "Where the asymmetry is near 1, Vzz's sign and axis say little."]}, "run_times": {"this_property": ["Our DFT code, r²SCAN single point with electric field gradients, 2 runs (16 atoms): 16 s (420 k-points) and 26 s (840 k-points) on 16 vCPUs (AMD EPYC)."]}}